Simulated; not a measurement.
{"formula": "CuGaTeSe", "space_group": "I2_12_12_1", "property": "electronic permittivity and Born charges", "method": {"name": "HSE06 perturbation theory, with the ions held, on the structure from r²SCAN+rVV10", "program": "dft", "known_error": "In our tests of HSE06 on 19 crystals without moments, the electronic permittivity was typically 2% from the measured one, and at worst 35% too low."}, "notes": ["The indices and the reflectance, at normal incidence, hold well below the gap and above the vibrations, and the polarisability is by Clausius and Mossotti's relation. A single permittivity is a mean over directions, and the single index and the reflectance follow from the mean electronic permittivity. The principal indices are listed lowest first, and the birefringence is their spread.", "Tensors have x along a and y in the plane of a and b, and a Born tensor is that of the atom at its site's listed position, with a row for each direction of the field.", "The structure's stability wasn't tested in HSE06.", "The values leave out spin–orbit coupling.", "The remaining notes are on the crystal's structure and ground state.", "r²SCAN+rVV10 puts Cu's and Ag's filled d levels too high, so such a compound's gap is typically 0.6 to 1.1 eV too narrow, and can close.", "With spin–orbit coupling a gap in r²SCAN+rVV10 is usually too narrow, so it needn't be nearer the real one than the gap without."], "caution": "Some of these results are doubtful; see the notes after them.", "structure": {"cell": {"a": 5.789, "b": 5.816, "c": 11.484}, "sites": [["Cu", "4c", 0, 0.25, 0.1121], ["Ga", "4c", 0, 0.25, 0.6184], ["Te", "4a", 0.7656, 0, 0.25], ["Se", "4b", 0.25, 0.0001, 0]], "relaxed_in": "r²SCAN+rVV10", "starting_structure": "a calculated one from the Materials Project"}, "values": {"electronic_permittivity": 8.74, "refractive_index": 2.96, "principal_refractive_indices": [2.947, 2.956, 2.965], "birefringence": 0.018, "reflectance_below_the_gap": 0.244, "electronic_polarisability_Å3_per_formula_unit": 16.6, "electronic_permittivity_tensor": [[8.79, 0, 0], [0, 8.69, 0], [0, 0, 8.74]], "born_charges_e": [{"site": "Cu", "mean": 0.79, "tensor": [[0.81, -0.19, 0], [-0.06, 0.79, 0], [0, 0, 0.77]]}, {"site": "Ga", "mean": 2.66, "tensor": [[2.61, -0.35, 0], [0.28, 2.55, 0], [0, 0, 2.81]]}, {"site": "Te", "mean": -1.47, "tensor": [[-1.18, 0, 0], [0, -1.53, -0.65], [0, -0.42, -1.7]]}, {"site": "Se", "mean": -1.97, "tensor": [[-2.24, 0, -0.56], [0, -1.8, 0], [-0.61, 0, -1.88]]}]}, "ground_state": {"method": "r²SCAN+rVV10", "program": "dft", "energy_above_hull_meV_per_atom": 24, "magnetic_order": "none"}, "notes_on_the_results": {"notes": ["The field's first k-mesh was too coarse, so HSE06's response is from a finer one. The DFT code puts the error of ε∞ from its k-points at 0.22, or 2.5% of its mean, which is within the 5% that we allow.", "Where the gap without exact exchange is narrow or closed, as it is here, HSE06's electronic permittivity can be far off."]}, "run_times": {"this_property": ["HSE06 single point (8 atoms, 48 k-points): 27 s on 16 vCPUs (AMD EPYC).", "HSE06 DFPT permittivity and Born charges with their ground state (8 atoms, 48 k-points): 18 min on 16 vCPUs (AMD EPYC).", "HSE06 DFPT permittivity and Born charges with their ground state (8 atoms, 6×6×6 k-mesh, 10×10×10 k-mesh for the field's response in a reduced basis, 2×2×2 k-mesh for the exact exchange in that response): 9.6 h on 32 vCPUs (AMD EPYC).", "Together these used 314 vCPU-hours."]}}